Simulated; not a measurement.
{"fragment": "CH3CH(CH3)N", "formula": "C3H7N", "face": "NiSi(111)", "about": "Part of a network of reactions for the thermal atomic layer deposition of NiSi on itself. The slab was cut from the crystal at rev-vdW-DF2's lattice (a = 5.156, b = 3.364, c = 5.600 Å), and is 8.2 Å thick, with its lowest 57% of atoms held and Ni and Si outermost. In rev-vdW-DF2 it had the lowest surface energy, by only 1 to 3%, of 39 endings of 9 low-index faces that aren't polar, each in its smallest cell, at chemical potentials midway between those of the film's equilibria with its two neighbouring solids. In rev-vdW-DF2's tests of this slab with Cl, CO and an adatom, a finer k-mesh than the energies' moved an energy of adsorption by up to 0.01 eV (0.8%), a wider cell (where the site was the same) by 0.009 eV (0.7%), and more held layers by 0.03 eV (2.3%), where the percentages are of those energies' mean size.", "method": "Plane-wave PAW DFT. rev-vdW-DF2 made the structures and vibrations, from starts that learned potentials proposed, and r²SCAN+rVV10, optB88-vdW and RPBE are single points on those structures. optB88-vdW is close kin to rev-vdW-DF2, so their agreement shows little, and RPBE has no dispersion, so it binds large fragments too weakly. A star marks what is adsorbed. Each fragment is alone in its cell on a clean face, where a film that grows is crowded and rough. Energies are electronic, with no zero-point energy unless they say so. The slab is Ni42Si48, with its lowest 51 atoms held, in a cell of 1.16 nm² by 25 Å, with a dipole correction. Its k-mesh is 2×2 shifted for structures and 3×3 shifted for energies, which are extrapolated from a Gaussian smearing of 0.2 eV. Each energy had a search for lower electronic states. rev-vdW-DF2's also tested for a magnet, and the other methods have spin only where it found one. Free molecules and solids were relaxed in rev-vdW-DF2 too, in cells and meshes of their own, and each method has one cutoff for them and the slab. Atoms count as bonded within 1.22 times the sum of their covalent radii plus 0.1 Å, and hollows of different stacking aren't told apart. Wavenumbers are with the slab held still, so by the reduced mass the stretch of a bond to one of its atoms is too low, by up to about half where that atom is much the lighter.", "search": "The learned potential PET-MAD relaxed 112 starts, which were made by docking it at random sites. It then tried 64 changes to the lowest. Another learned potential relaxed 144 more starts. DFT relaxed 5 of the proposed structures.", "known_errors": ["Against 9 binding energies of H, O and small molecules on Ru, Rh and Ir, derived from measurements, the mean absolute error was 0.33 eV (29% of the mean size) in rev-vdW-DF2, 0.49 (43%) in r²SCAN+rVV10, 0.33 (29%) in optB88-vdW and 0.29 (25%) in RPBE. In rev-vdW-DF2, all of them were too strong. RPBE's error is mostly that of NH₃ and two alkanes, which it binds too weakly or not at all. In rev-vdW-DF2, 7 differences between them of over 0.2 eV (0.61 on average) were 25% off, and 100% had the right sign. So rev-vdW-DF2 missed our pass mark (0.2 eV and 25%, with differences under 50% off and 85% right in sign). Trends between faces are barely tested. No measured case had a halogen, a precursor or a large ligand, or was on Mo or a compound.", "A random 75 early fragments were searched again, about three times as hard and from another seed. In rev-vdW-DF2 that found a state over 0.1 eV lower (3% of a mean formation energy) in 6 of them, by at most 0.8 eV. The larger ones among them had had about 50 to 65 starts on PET-MAD, where later ones have 112."], "first_starts_that_became_something_else_on_PET-MAD": {"CH3C(CH3)N* + H*": 4, "CH3CHNCH3*": 4, "CH3CHN* + CH3*": 1}, "formation_energy_eV": {"reaction": "3 CH4(g) + NH3(g) → CH3CH(CH3)N* + 4 H2(g)", "rev-vdW-DF2": 1.06, "r²SCAN+rVV10": 1.24, "optB88-vdW": 0.95, "RPBE": 2.42, "range": "1.47 eV, 104% of their mean size (0.29 eV without RPBE)", "signs": "agree"}, "in_rev-vdW-DF2": {"bonded": "N to 2 Si", "bonds_to_the_slab_Å": {"N11–Si(s)": [1.77, 1.78]}, "own_bonds_Å": {"C1–C5": 1.52, "C5–C7": 1.53, "C5–N11": 1.48}, "bader_charge_e": -1.45, "bader_charges_e": {"C1": 0.02, "C5": 0.35, "C7": 0.02, "N11": -1.82}, "work_function_eV": {"clean": 4.92, "with_it": 4.54}, "largest_move_of_a_slab_atom_Å": 0.15, "wavenumbers_cm-1": "43 63 101 215 233 249 284 288 414 541 680 842 900 933 971 1095 1121 1148 1290 1295 1347 1366 1425 1428 1441 1449 2795 2930 2934 2992 3001 3011 3017", "poses_and_their_eV_above_it_on_the_structures_mesh": [["N to 2 Si", 0.0], ["N to 3 Si", 0.4]], "structure_Å": "C1 0.00 0.00 2.98; H2 -0.80 0.50 2.42; H3 0.77 0.75 3.23; H4 -0.43 -0.38 3.92; C5 0.61 -1.14 2.18; H6 -0.19 -1.87 1.93; C7 1.69 -1.88 2.98; H8 2.11 -2.72 2.41; H9 2.51 -1.20 3.24; H10 1.25 -2.29 3.91; N11 1.19 -0.64 0.92; Si(s) 0.47 0.49 -0.24; Si(s) 2.20 -1.58 -0.20"}, "run_times": ["a search for a fragment's poses with the learned potential PET-MAD (101 atoms): 574 s on 16 vCPUs (AMD EPYC).", "relaxations with a learned potential, and not DFT (101 atoms): 28 s on one shared H100.", "rev-vdW-DF2 relaxation of a slab, 6 runs (90 to 101 atoms): 40 to 231 s each on 16 vCPUs (AMD EPYC).", "rev-vdW-DF2 single point on a slab, with a search for lower electronic states, 3 runs (90 to 101 atoms): 27 to 255 s each on 16 vCPUs (AMD EPYC).", "r²SCAN+rVV10 single point on a slab, with a search for lower electronic states, 2 runs (90 to 101 atoms): 126 to 218 s each on 16 vCPUs (AMD EPYC, Intel Xeon).", "optB88-vdW single point on a slab, with a search for lower electronic states, 2 runs (90 to 101 atoms): 44 to 56 s each on 16 vCPUs (AMD EPYC).", "RPBE single point on a slab, with a search for lower electronic states, 2 runs (90 to 101 atoms): 29 to 41 s each on 16 vCPUs (AMD EPYC).", "rev-vdW-DF2 force constants of an adsorbate by finite differences in the DFT code, 2 runs (101 atoms): 699 to 1,142 s each on 16 vCPUs (AMD EPYC)."]}